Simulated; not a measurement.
{"formula": "La2Y2Rh3", "space_group": "I2_13", "property": "phonon-limited electrical resistivity", "method": {"name": "Harmonic phonons and their coupling to the electrons by linear response in r²SCAN, without spin–orbit coupling, and then the Boltzmann equation, whose result our own script scales to the converged plasma energy", "program": "dft", "known_error": "In our tests it gave 0.35 to 1.6 times the measured resistivities of 37 compounds, and typically 0.85 times."}, "notes": ["La and Y are ordered here on sites with like surroundings, over which a real sample may mix them at random. The resistivity is the ordered model's. Scattering by disorder is left out, and can far outweigh the phonons', so the disordered alloy's may be many times higher.", "The mesh of phonons stands for a supercell 15 Å wide. The electrons' smearing of 0.4 eV, with which the phonons were calculated, can hide a weak charge-density wave. For the sums over the Fermi surface, the phonons and their coupling were interpolated onto a much denser mesh.", "The mean free path isn't scaled to the converged plasma energy, and its convergence with the mesh for the Fermi surface wasn't checked. With an eighth of the points on the mesh for the Fermi surface, the resistivity comes out within 1%, and the wire's differs by under 1%. The full mesh's density of states is within 3% of the converged one. The phonons' own mesh wasn't refined.", "In our tests on 20 superconductors, λ in r²SCAN was typically 1.5 times the value inferred from experiment."], "caution": "Some of these results are doubtful; see the notes after them.", "structure": {"cell": {"a": 8.796}, "sites": [["La", "8a", 0.0572, 0.0572, 0.0572], ["Y", "8a", 0.303, 0.303, 0.303], ["Rh", "12b", 0.419, 0, 0.25]], "relaxed_in": "r²SCAN", "starting_structure": "a calculated one from the Alexandria database"}, "values": {"resistivity_300K_microohm_cm": 130, "resistivity_rise_300K_percent_per_K": 0.34, "resistivity_77K_microohm_cm": 30, "resistivity_of_8nm_wire_along_best_of_three_axes_300K_microohm_cm": 160, "current_weighted_mean_free_path_300K_nm": 2.3, "drude_lifetime_300K_fs": 6.3, "electronic_thermal_conductivity_by_wiedemann_franz_300K_W_per_m_K": 5.6, "plasma_energy_eV": 2.4, "root_mean_square_fermi_speed_1e6_m_per_s": 0.31, "states_of_both_spins_at_fermi_level_per_eV_per_atom": 0.57, "electron_phonon_coupling_lambda": 0.63, "transport_electron_phonon_coupling": 0.62, "phonon_energy_below_which_half_of_the_transport_coupling_lies_meV": 6.2, "phonon_energy_below_which_half_of_the_resistivity_at_77K_lies_meV": 5.9}, "ground_state": {"method": "r²SCAN", "program": "dft", "energy_above_hull_meV_per_atom": 10, "magnetic_order": "none"}, "notes_on_the_results": {"notes": ["In μΩ cm, the resistivity is 1207 times the transport coupling, λ_tr, over the square of the plasma energy in eV, times 0.99 for how fully 300 K excites the phonons, and times 1.03 for the rest: the current favours the states that scatter least, and the bands change within kT of the Fermi level. The rise with temperature and the value at 77 K are by Ziman's formula, which at 77 K lay 10 to 80% above the full Boltzmann equation in our tests.", "The mean free path is so short that a real crystal's resistivity would begin to saturate, below the value given. The wire is a square one along an edge of the cubic cell, whose walls scatter every electron diffusely. Wires in other directions may differ: in our two tests on cubic metals, they gave up to 7% more in NiAl, and about twice as much in ReO₃.", "The Fermi level lies on a narrow peak, where the density of states is 26% above its mean over about 0.2 eV either way. The smeared phonons don't feel that peak, and scattering would wash it out, so λ may be too high."]}, "run_times": {"this_property": ["r²SCAN single point, 2 runs (14 atoms): 11 s (3×3×3 k-mesh) and 40 s (256 k-points) on 4 vCPUs (Intel Xeon).", "r²SCAN relaxation (14 atoms, 5×5×5 k-mesh, 2 steps): 9 s on 4 vCPUs (AMD EPYC 9R45).", "r²SCAN DFPT electron–phonon coupling with its ground state, Boltzmann resistivity and Eliashberg equations (14 atoms, 4×4×4 k-mesh, 2×2×2 q-mesh, 12×12×12 fine k- and q-mesh): 18 min on 60 vCPUs (Intel Xeon).", "Together these used 18 vCPU-hours."]}}